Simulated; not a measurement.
{"formula": "NbMn2", "space_group": "P6_3/mmc", "property": "an error bar on a formation energy", "method": {"name": "BEEF-vdW's ensemble, starting from the crystal as relaxed in r²SCAN", "program": "VASP 6.6.1", "settings": {"compare": "elements"}, "run_in": "BEEF-vdW", "as_run": ["Energies in BEEF-vdW, by VASP. Each spread is one standard deviation over its ensemble of functionals, with the structures and densities held.", "The crystal was relaxed again in BEEF-vdW, from its ground state's magnetic order, and its volume fell by 8.1%."], "by_quantity": ["formation energy: BEEF-vdW, with its ensemble's spread"], "in_general": "The crystal, its elements and competing phases are relaxed in BEEF-vdW, which has an ensemble of variants (Wellendorff et al., 2012). All variants are GGAs with the same dispersion, so their spread misses shared errors. Of our 124 nonmagnetic compounds, 65% had a measured enthalpy within one spread. BEEF-vdW's formation enthalpies averaged 0.18 eV per atom too shallow for insulators, 0.12 for carbides, nitrides and borides, and about right for intermetallics. VASP gives the energies, their parts, forces and stresses, and ASE makes the ensemble's members from the parts. Our own scripts step the structures to their minima, take differences between phases, and work out the members' spread and shares."}, "notes": ["Energies in BEEF-vdW, by VASP. Each spread is one standard deviation over its ensemble of functionals, with the structures and densities held.", "It wasn't set against any competing phase.", "All the ensemble's functionals are GGAs, so its spread leaves out what a U or exact exchange would do to d or f electrons with moments. Our 124 test compounds had no moments."], "structure": {"cell": {"a": 5.028, "c": 8.046}, "sites": [["Nb", "4f", "1/3", "2/3", 0.069], ["Mn", "2a", 0, 0, 0], ["Mn", "6h", 0.8282, 0.6564, 0.25]], "relaxed_in": "r²SCAN", "starting_structure": "a calculated one from the Materials Project"}, "values": {"formation_energy_in_BEEF-vdW_in_eV_per_atom": "-0.15 (relaxed again to a volume 8% smaller than its ground state's)", "spread_of_the_formation_energy_over_BEEF-vdW's_ensemble_in_eV_per_atom": "0.031 (relaxed again to a volume 8% smaller than its ground state's)"}, "notes_on_the_results": {"notes": ["The crystal was relaxed again in BEEF-vdW, from its ground state's magnetic order, and its volume fell by 8.1%.", "Formation energy: −0.150 eV per atom, with a spread of 0.031, from bcc Nb (space group Im-3m) and α-Mn (space group I-43m, taken as ferrimagnetic, unlike the real metal).", "In BEEF-vdW the crystal relaxed again to a volume 8% smaller than its ground state's. So a difference from a value for the ground state's structure may be partly the structure's."], "on_the_method": {"uncertainty_of_the_calculation": {"formation energy": "0.03 eV per atom"}}}, "run_times": {"this_calculation": ["VASP, BEEF-vdW single point, 2 runs (24 atoms, spin-polarised): 9.7 min (16 k-points, light settings) and 66 min (144 k-points) on 32 vCPUs (AMD EPYC).", "The learned potential PET-OMat, finite-difference Hessian to precondition DFT's relaxation (24 atoms): 12 s on 4 vCPUs (AMD EPYC).", "VASP, BEEF-vdW relaxation (24 atoms, 60 k-points, spin-polarised, 9 steps): 4.2 h on 32 vCPUs (AMD EPYC).", "VASP, BEEF-vdW single point with its error ensemble, 2 runs (spin-polarised): 30 min (29 atoms, 6×6×6 k-mesh) and 35 min (24 atoms, 144 k-points) on 32 vCPUs (AMD EPYC).", "VASP, BEEF-vdW single point with its error ensemble (1 atom, 19×19×19 k-mesh): 22 s on 16 vCPUs (AMD EPYC).", "Together these used 210 vCPU-hours."]}}